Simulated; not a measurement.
{"series": "Ni(iPr-dad)2* → Ni(iPr-dad)* + iPr-dad* (iPr-dad is 1,4-diisopropyl-1,4-diazabutadiene, C8H16N2) on NiSi(111)", "what_changes": "the layer that covers the face", "about": "These values are gathered from the members' own records, and the series may have further members that aren't given here. A pair of members is compared in the methods that have both. The methods disagree on it if two put it in opposite orders, each by more than any stated margin, and it's otherwise too close to tell if one is within that margin. Signs are counted likewise. A percentage is null where the mean size is within the margin. Agreement between methods doesn't show that they're right.", "quantities": [{"quantity": "the top above the free molecule, in eV", "methods_and_checks": ["Plane-wave PAW DFT. rev-vdW-DF2 made the structures and vibrations, from starts that learned potentials proposed, and r²SCAN+rVV10, optB88-vdW and RPBE are single points on those structures. optB88-vdW is close kin to rev-vdW-DF2, so their agreement shows little. RPBE has no dispersion, so it binds large fragments too weakly, to the slab and to each other. A star marks what is adsorbed. Energies are electronic, with no zero-point energy unless they say so. PET-MAD ran with D3 dispersion. A covered cell keeps its whole layer, and no barrier to getting through that is counted. Against 15 barriers of small molecules on Ru, Rh, Ir and NiAl, derived from measurements (three are those of functionals that match molecular beams, one of them RPBE), the mean absolute error was 0.41 eV (46% of the mean size) in rev-vdW-DF2, 0.50 (55%) in r²SCAN+rVV10, 0.35 (39%) in optB88-vdW and 0.16 (18%) in RPBE. On average rev-vdW-DF2 put the 7 from the gas 0.56 eV (77%) too low, the 5 splittings on the surface 0.29 eV (31%) too low and the 3 recombinations 0.28 eV (22%) too high. In rev-vdW-DF2, 29 differences between them of over 0.2 eV (0.87 on average) were 58% off, and 86% had the right sign. So rev-vdW-DF2 missed our pass mark (0.2 eV and 25%, with differences under 50% off and 85% right in sign). RPBE met it. Trends between faces are barely tested. No measured case had a halogen, a precursor or a large ligand, or was on Mo or a silicide. That check is of clean faces. Among spectators only two values were checked, water's binding among O on Ru and CO's barrier to burning among O on Rh (with 0.44 of a layer, against the measured 0.5), and the mean absolute error was 0.18 eV (20% of the mean size) in rev-vdW-DF2, 0.33 (37%) in r²SCAN+rVV10, 0.18 (21%) in optB88-vdW and 0.27 (30%) in RPBE. These are too few for a pass."], "members": [{"member": "none", "rev-vdW-DF2": -1.93, "r²SCAN+rVV10": -2.17, "optB88-vdW": -2.13, "RPBE": 0.63}, {"member": "iPr-dad*, 1 in the cell, or 0.6 a nm² (iPr-dad is 1,4-diisopropyl-1,4-diazabutadiene, C8H16N2)", "note": "Its own record lists doubts. ", "rev-vdW-DF2": -0.61, "r²SCAN+rVV10": -0.82, "optB88-vdW": -0.87, "RPBE": 2.77}, {"member": "N(CH3)2*, 2 in the cell, or 1.3 a nm²", "note": "The reactants are still whole on both sides of this saddle, so it only changes how they're bound. Its own record lists doubts.", "rev-vdW-DF2": -0.81, "r²SCAN+rVV10": -1.36, "optB88-vdW": -1.19, "RPBE": 2.26}, {"member": "H*, 4 in the cell, or 2.6 a nm²", "note": "The saddle's mode hardly changes the reacting Ni–N distance, so it's mainly another motion, such as a turn, a slide or an approach to the slab. Its own record lists doubts. ", "rev-vdW-DF2": -0.37, "r²SCAN+rVV10": -0.6, "optB88-vdW": -0.57, "RPBE": 2.3}, {"member": "Si*, 4 in the cell, or 2.6 a nm²", "note": "Its own record lists doubts.", "rev-vdW-DF2": -1.26, "r²SCAN+rVV10": -1.35, "optB88-vdW": -1.52, "RPBE": 1.28}, {"member": "CH3*, 6 in the cell, or 3.9 a nm²", "note": "Its own record lists doubts.", "rev-vdW-DF2": 0.91, "r²SCAN+rVV10": 0.54, "optB88-vdW": 0.51, "RPBE": 3.49}, {"member": "Cl*, 6 in the cell, or 3.9 a nm²", "note": "Its own record lists doubts.", "rev-vdW-DF2": 0.42, "r²SCAN+rVV10": 0.07, "optB88-vdW": -0.06, "RPBE": 1.95}, {"member": "Ni*, 12 in the cell, or 7.8 a nm²", "note": "Its own record lists doubts.", "rev-vdW-DF2": -1.78, "r²SCAN+rVV10": -2.24, "optB88-vdW": -1.9, "RPBE": 1.05}], "agreement": {"margin": 0.05, "all methods but RPBE": {"on_each_member's_sign": {"agree": 7, "disagree": 1}, "on_each_pair's_order": {"agree": 26, "disagree": 1, "too_close_to_tell": 1}}, "all methods": {"on_each_member's_sign": {"agree": 1, "disagree": 7}, "on_each_pair's_order": {"agree": 21, "disagree": 5, "too_close_to_tell": 2}}, "r²SCAN+rVV10 against rev-vdW-DF2": {"on_each_member's_sign": {"agree": 8, "disagree": 0}, "on_each_pair's_order": {"agree": 26, "disagree": 1, "too_close_to_tell": 1}, "mean_difference": -0.312, "mean_absolute_difference_as_percent_of_the_mean_size": 30.9, "mean_absolute_difference_in_changes_between_members_as_percent_of_their_mean_size": 14.8}, "optB88-vdW against rev-vdW-DF2": {"on_each_member's_sign": {"agree": 7, "disagree": 1}, "on_each_pair's_order": {"agree": 28, "disagree": 0}, "mean_difference": -0.287, "mean_absolute_difference_as_percent_of_the_mean_size": 28.4, "mean_absolute_difference_in_changes_between_members_as_percent_of_their_mean_size": 12.0}, "RPBE against rev-vdW-DF2": {"on_each_member's_sign": {"agree": 2, "disagree": 6}, "on_each_pair's_order": {"agree": 23, "disagree": 4, "too_close_to_tell": 1}, "mean_difference": 2.65, "mean_absolute_difference_as_percent_of_the_mean_size": 261.6, "mean_absolute_difference_in_changes_between_members_as_percent_of_their_mean_size": 48.9}}}]}